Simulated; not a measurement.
{"formula": "Ca2MnWN4", "space_group": "Pmn2_1", "property": "refractive index and optical absorption", "method": {"name": "r²SCAN by independent particles, moved to HSE06's gap, without excitons, local fields, phonons or spin–orbit coupling", "program": "dft", "known_error": "We have no test on magnets, and in our tests on 54 other crystals with direct gaps over 1.2 eV, it missed the refractive index measured below the gap by 3% on average."}, "notes": ["In a magnet one shift for all transitions is crude, and those within an ion's own shell, which colour many such crystals, are missing. If p, d or f levels of W form a band edge, spin–orbit coupling mixes them, which can brighten a weak or forbidden transition, though not one that parity forbids.", "The onsets share the error of HSE06's gap. In our tests on 44 magnetic insulators of 3d metals, HSE06 missed the measured gap, mostly an edge of absorption, by 0.7 eV on average, and was usually too wide.", "The remaining notes are on the crystal's structure and ground state.", "r²SCAN can choose the wrong magnetic order, or give one to a crystal that really has none."], "caution": "Some of these results are doubtful; see the notes after them.", "values": {"refractive_index_at_long_wavelengths": 2.41, "electronic_permittivity": 5.78, "refractive_index_at_589_nm": 2.56, "refractive_index_at_589_nm_by_polarisation": {"along a": 2.62, "along b": 2.45, "along c": 2.6}, "birefringence_at_long_wavelengths": 0.118, "birefringence_at_589_nm": 0.167, "abbe_number": 11, "onset_of_direct_absorption_at_1_per_μm_eV": 3.17, "onset_above_band_gap_eV": 0.11, "onset_of_direct_absorption_at_10_per_μm_eV": 3.24, "direct_absorption_at_589_nm_per_μm": 0, "efficiency_of_an_ideal_solar_cell_0.5_μm_thick_by_direct_absorption_percent": 2.9}, "structure": {"cell": {"a": 7.095, "b": 6.337, "c": 5.435}, "sites": [["Ca", "4b", 0.2475, 0.1811, 0], ["Mn", "2a", 0, 0.3327, 0.4887], ["W", "2a", 0, 0.6608, 0.9772], ["N", "2a", 0, 0.3939, 0.119], ["N", "2a", 0, 0.628, 0.6397], ["N", "4b", 0.2266, 0.8079, 0.0504]], "relaxed_in": "r²SCAN", "starting_structure": "a calculated one from the Alexandria database"}, "ground_state": {"method": "r²SCAN", "program": "dft", "energy_above_hull_meV_per_atom": 21, "magnetic_order": "antiferromagnetic"}, "notes_on_the_results": {"notes": ["Every transition is moved up by 0.94 eV, which makes the least direct gap 3.14 eV, as in HSE06. The band gap in HSE06 is 3.05 eV, and without phonons nothing is absorbed between the two.", "The transition across r²SCAN's least direct gap is weak: its Kane energy 2|p|²/m is 0.05 eV, as a mean over polarisations (0.01 along a, 0.07 along b and 0.09 along c). The first transition at that point whose mean Kane energy is 1 eV or more lies 1.44 eV higher. But absorption is strong just above that gap, so the transition across the least direct gap doesn't describe the edge.", "The polarisations' onsets lie close together: their spread, from where one reaches 1 per μm to where all do, is 0.02 eV.", "Up to 10 eV, the mean ε₂, smoothed by 0.1 eV, has peaks of 6.1 at 5.3 eV and 6.2 at 7.7 eV.", "Sunlight (AM1.5G) offers 1.6 mA/cm² above the band gap of 3.05 eV, of which a film 500 nm thick on a mirror, with no reflection at its front, absorbs 1.2 by direct transitions. With only the radiative loss of a perfect absorber with that gap, a film's efficiency would be 2.9%.", "The order of its spins splits polarisations that the given structure makes alike, so the spread of the onsets is unsure, and the birefringence may owe something to that order.", "The remaining notes are on the crystal's structure and ground state.", "Without a U, the gap in r²SCAN of a compound with moments on an open d shell can be several times too narrow."]}, "run_times": {"this_property": ["HSE06 single point with band energies (32 atoms, 16 k-points, bands at 5 k-points, spin-polarised): 1.9 min on 16 vCPUs (AMD EPYC).", "r²SCAN single point with independent-particle optics (32 atoms, 90 k-points, 320 bands, k·p interpolation between the k-points, spin-polarised): 4.6 min on 16 vCPUs (AMD EPYC).", "r²SCAN single point with independent-particle optics (32 atoms, 90 k-points, 1 k-point for the optics, 127 empty bands, spin-polarised): 1.7 min on 16 vCPUs (AMD EPYC).", "Together these used 2.2 vCPU-hours."]}}